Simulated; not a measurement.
{"formula": "CuAlBr4", "space_group": "P-42c", "property": "point defect", "of": {"defect": "Si on Al's site"}, "method": {"name": "HSE06 supercell at one k-point, with the atoms held where r²SCAN+rVV10 left them after a search in PBEsol, and corrected for its size", "program": "VASP 6.6.1, with our DFT code for the band gap and the permittivities, and pydefect 0.10.1 for the correction"}, "notes": ["Charges from +1 to −1 were calculated, in a supercell of 48 atoms whose images lie 11.2 Å apart. There, at one mean-value k-point, away from Γ, VASP relaxed ten defect structures with PBEsol, and then, with r²SCAN+rVV10, the best at each charge that the defect held. A relaxation stops, often at its first step in the second functional, once it is predicted to gain under 4 meV more in the first or 8 meV in the second, and that gain is counted. One that runs out of steps may have up to 50 meV left. The size correction (after Kumagai and Oba) uses a static permittivity of 4.6 to 5.6 by axis.", "Only the nearest neighbours are listed, so longer bonds may be left out.", "The remaining notes are on the crystal's structure and ground state.", "r²SCAN+rVV10 puts Cu's and Ag's filled d levels too high, so such a compound's gap is typically 1 to 2 eV too narrow, and can close."], "caution": "Some of these results are doubtful; see the notes after them.", "values": {"host_band_gap_eV": 3.99, "stable_charges": [1, 0, -1], "transition_levels": [{"charges": "+1/0", "above_valence_band_eV": 2.31, "below_conduction_band_eV": 1.68}, {"charges": "0/-1", "above_valence_band_eV": 2.33, "below_conduction_band_eV": 1.65}]}, "structure": {"cell": {"a": 5.617, "c": 10.573}, "sites": [["Cu", "2e", 0, 0, 0], ["Al", "2b", 0.5, 0, 0.25], ["Br", "8n", 0.2479, 0.265, 0.6267]], "relaxed_in": "r²SCAN+rVV10", "starting_structure": "a measured one from the Crystallography Open Database"}, "ground_state": {"method": "r²SCAN+rVV10", "program": "our DFT code", "energy_above_hull_meV_per_atom": 0, "magnetic_order": "none"}, "notes_on_the_results": {"notes": ["VASP then ran HSE06 on three of the defect's structures and on the perfect cell, with the atoms held. Those are the states that were stable in r²SCAN or might become so, and the hybrid hasn't tested any other charge. The valence-band top is the perfect cell's highest level, moved by r²SCAN's step from its k-point to the true top, and the gap of 4.0 eV is HSE06's by our DFT code.", "As the Fermi level rises through the gap, the defect's charge goes from +1 to 0, then −1. (+1/0) lies 2.31 eV above the valence-band top and 1.68 eV below the conduction-band bottom. (0/−1) lies 2.33 eV above the valence-band top and 1.65 eV below the conduction-band bottom.", "Counting from the valence-band top, the study from r²SCAN+rVV10's energies, in the same gap, has (+1/0) at 2.13 eV; (0/−1) at 2.32 eV.", "At a charge of +1, it has 4 Br at 2.22 Å, where Al had 4 Br at 2.32 Å. At a charge of 0, with one unpaired electron and 76% of the atoms' spin on one Si and two Br, it has 4 Br at 2.35 to 2.44 Å, where Al had 4 Br at 2.32 Å. At a charge of −1, it has 4 Br at 2.51 to 2.67 Å, where Al had 4 Br at 2.32 Å, and lies 0.6 Å off the site, and 2 Br atoms have moved 0.7 Å away from the defect's site.", "The charge 0 is stable by only 0.01 eV, which is within this method's error, so it may not be stable at all. HSE06 often makes so wide a gap too narrow, by a few tenths of an eV or, in the widest, by over 2 eV, so levels may lie further from one edge or both than is given, and one just inside the true gap may be missed."], "on_the_method": {"known_error": "Twenty donors' levels were 0.13 eV from measured ones on average, but the eight deeper than 0.1 eV were 0.3 off and the worst 1.2."}}, "run_times": {"this_property": ["Our DFT code, r²SCAN single point, 2 runs (12 atoms): 8 s (36 k-points) and 15 s (128 k-points) on 4 vCPUs (AMD EPYC).", "Our DFT code, r²SCAN single point with band energies, 3 runs (12 atoms): from 6 s (36 k-points, bands at 6 k-points) to 17 s (36 k-points, bands at 43 k-points) on 4 vCPUs (AMD EPYC), summing to 37 s.", "Our DFT code, HSE06 single point with band energies (12 atoms, 32 k-points, bands at 1 k-point): 52 s on 16 vCPUs (AMD EPYC).", "Our DFT code, r²SCAN DFPT Γ-point phonons, permittivity and Born charges with their ground state (12 atoms, 75 k-points, further k-points of its own for the field's response): 38 s on 16 vCPUs (AMD EPYC).", "pydefect, finite-size charge corrections, 11 runs: 1 to 2 s each on 4 vCPUs (AMD EPYC), summing to 21 s.", "Its runs, timed or not, include those on the perfect crystal, and the semilocal search for the defect's structures."]}}